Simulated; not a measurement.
{"formula": "V2RhPt5", "space_group": "Amm2", "property": "Bader charges", "method": {"name": "r²SCAN, with Bader's analysis of the density", "program": "our DFT code", "known_error": "In our tests on over 100 crystals, our DFT code's and VASP's mean charges of an element differed by 0.01 e in the median, and by about 0.3 e at most, in perchlorates, where our DFT code's match a calculation with all the electrons."}, "notes": ["Sites are numbered by element in the order of the structure's list, and are given only where an element's atoms differ by 0.05 e or more.", "A Bader charge is not an oxidation state: in a salt it's usually smaller, and in an alloy it also counts how the atoms share the space.", "Our own script averages the atoms' charges, and gives any maximum of the density on a bond between two like atoms of a non-metal or metalloid to those atoms.", "Electrons between the atoms, as in an electride, count as an atom's unless the density has a maximum there.", "The values leave out spin–orbit coupling.", "The remaining notes are on the crystal's structure and ground state.", "r²SCAN can give a metal moments that are too large, or that the real one lacks, and can choose the wrong order."], "caution": "The crystal's structure or ground state is in some doubt; see the notes after the results.", "structure": {"cell": {"a": 4.445, "b": 5.47, "c": 9.544}, "sites": [["V", "2a", 0, 0, 0], ["V", "2b", 0.5, 0, 0.3375], ["Rh", "2a", 0, 0, 0.4991], ["Pt", "2b", 0.5, 0, 0.8382], ["Pt", "4d", 0, 0.2453, 0.2518], ["Pt", "4e", 0.5, 0.2493, 0.0832]], "relaxed_in": "r²SCAN", "starting_structure": "a calculated one from the Open Quantum Materials Database"}, "values": {"mean_charges_e": {"V": 1.41, "Rh": -0.17, "Pt": -0.53}, "charges_of_unlike_sites_e": {"Pt1": -0.48, "Pt2": -0.55, "Pt3": -0.54}, "mean_basin_volumes_Å3": {"V": 9.0, "Rh": 14.7, "Pt": 16.7}}, "ground_state": {"method": "r²SCAN", "program": "our DFT code", "energy_above_hull_meV_per_atom": 22, "magnetic_order": "ferromagnetic", "kind_of_order_is_decided_in_this_method": false}, "notes_on_the_results": {"notes": ["The remaining notes are on the crystal's structure and ground state.", "The magnetic order is undecided, since the lowest states are too close to rank with confidence."]}, "run_times": {"this_property": ["Our DFT code, r²SCAN single point with Bader charges (8 atoms, 768 k-points, spin-polarised): 60 s on 16 vCPUs (AMD EPYC)."]}}